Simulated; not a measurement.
{"material": "amorphous La₀.₆Be₀.₄O₁.₃ on GaSb", "family": "amorphous insulators on silicon, germanium and other cubic channels", "design": {"channel": "GaSb", "host": "La", "guest": "Be", "share": 0.4, "nitrogen": 0}, "what": "one cell of amorphous La₀.₆Be₀.₄O₁.₃", "formula": "Be19La28O61", "method": "Quenched from the melt with the learned potential PET-MAD, which also gave the vibrations, and relaxed with its cell in r²SCAN (our DFT code). The gap with vibrations is from one snapshot, so its difference from the gap at rest is noisy. A gap is at Γ. It passes over one filled level for every 20 anions, and up to as many empty ones that are spread over fewer than ten atoms. The optical permittivity is from r²SCAN in VASP.", "check_against_measurements": {"summary": "This method failed its check, against internal photoemission from one group on 12 channels and photoemission from seven groups on silicon. Between channels, a change in the insulator's conduction edge over the channel's valence edge was 0.68 eV off (root mean square), where 0.5 was allowed and predicting no change gives 0.70. A change of insulator was 0.69 eV off for electrons, against 0.64, and 0.87 for holes, against 0.92. Without silica, both were about twice as far off as predicting no change. Against internal photoemission, the conduction edges of insulators other than silica lay 0.5 eV too low on silicon, on average, and 0.5 eV too high on germanium. Barriers for holes were 0.7 eV too high on average, and Al₂O₃'s and HfO₂'s on silicon 0.9 to 2.3 eV too high. Nine of the alloy channels weren't compared, SiGe among them. The channel's gap, which the barrier for electrons subtracts, is unchecked, as are the density, the permittivity and the bonds.", "properties": {}}, "caveats": ["By our own rule, a cell is partly crystallised if its cations' strongest Bragg peak is over half a perfect crystal's. Glassy ones have 0.15 to 0.4 of it, and some lie between.", "The hybrid's gaps of these glasses can miss those of real films by about 2 eV either way. Silica's is 9.9 eV against a measured 8.9 (Afanas'ev and Stesmans, 2000)."], "quench_ps": 14.7, "partly_crystallised": false, "density_g_cm3": 5.676, "optical_permittivity_zz": 4.016, "gap_ev": {"r2scan": 4.061, "hse06": 5.128, "dielectric_dependent_pbe0": 5.873, "dielectric_dependent_pbe0_with_vibrations": 5.744}, "cations": {"Be": {"anions_around": 3.632, "median_bond_angstrom": 1.627}, "La": {"anions_around": 7.429, "median_bond_angstrom": 2.529}}, "largest_force_left_ev_angstrom": 0.059, "structure_from_learned_potential": {"lattice_angstrom": [[11.383, 0.0, 0.0], [0.0, 11.383, 0.0], [0.0, 0.0, 11.383]], "sites_fractional": [["O", 0.7089, 0.3949, 0.1501], ["Be", 0.173, 0.005, 0.437], ["O", 0.2926, 0.9816, 0.3513], ["O", 0.9901, 0.4474, 0.4504], ["La", 0.4419, 0.3081, 0.1213], ["Be", 0.1231, 0.0241, 0.8544], ["O", 0.6839, 0.3509, 0.7737], ["La", 0.1366, 0.2247, 0.701], ["Be", 0.2628, 0.845, 0.5697], ["O", 0.1884, 0.1305, 0.5191], ["O", 0.2982, 0.2826, 0.819], ["La", 0.4703, 0.8175, 0.3838], ["La", 0.7457, 0.2823, 0.4815], ["La", 0.1142, 0.7691, 0.0134], ["O", 0.9568, 0.8292, 0.9026], ["O", 0.8764, 0.0247, 0.2117], ["Be", 0.6284, 0.0864, 0.3186], ["Be", 0.3384, 0.3501, 0.3513], ["O", 0.0512, 0.0273, 0.3666], ["O", 0.5696, 0.6745, 0.2527], ["O", 0.094, 0.9194, 0.1638], ["O", 0.0746, 0.4714, 0.9836], ["O", 0.0322, 0.0404, 0.7503], ["O", 0.8304, 0.8205, 0.2113], ["O", 0.1405, 0.8952, 0.5256], ["Be", 0.8103, 0.2942, 0.7296], ["La", 0.2266, 0.5414, 0.5244], ["O", 0.6092, 0.7947, 0.5292], ["O", 0.3869, 0.48, 0.6758], ["O", 0.776, 0.4628, 0.3525], ["O", 0.8412, 0.8977, 0.4325], ["O", 0.6847, 0.5856, 0.7429], ["O", 0.6099, 0.1188, 0.4499], ["La", 0.938, 0.0358, 0.5512], ["La", 0.5103, 0.2345, 0.8139], ["La", 0.3895, 0.1274, 0.4785], ["La", 0.2795, 0.4808, 0.8967], ["O", 0.0863, 0.4171, 0.658], ["O", 0.9139, 0.676, 0.6988], ["O", 0.2655, 0.6263, 0.0678], ["La", 0.4968, 0.6678, 0.6732], ["O", 0.6549, 0.6662, 0.0109], ["Be", 0.895, 0.5179, 0.3945], ["La", 0.0668, 0.2575, 0.3639], ["O", 0.249, 0.3124, 0.0434], ["O", 0.6457, 0.9553, 0.2845], ["O", 0.8172, 0.1948, 0.0692], ["O", 0.0758, 0.1522, 0.1795], ["La", 0.5501, 0.5087, 0.3639], ["Be", 0.9714, 0.5279, 0.0664], ["O", 0.3697, 0.7079, 0.8436], ["La", 0.6254, 0.9835, 0.6378], ["La", 0.0344, 0.7952, 0.3297], ["Be", 0.8232, 0.3797, 0.2368], ["O", 0.9662, 0.241, 0.5434], ["O", 0.6041, 0.256, 0.0004], ["La", 0.966, 0.511, 0.8004], ["La", 0.0196, 0.2776, 0.0259], ["O", 0.6204, 0.1753, 0.2137], ["Be", 0.2551, 0.7016, 0.7757], ["O", 0.1787, 0.657, 0.3597], ["O", 0.2444, 0.7316, 0.6449], ["La", 0.5944, 0.0284, 0.0623], ["La", 0.7821, 0.632, 0.182], ["O", 0.8207, 0.9078, 0.6863], ["O", 0.3862, 0.1289, 0.9818], ["O", 0.916, 0.2794, 0.8268], ["La", 0.763, 0.7629, 0.8647], ["Be", 0.8388, 0.9234, 0.1248], ["O", 0.8922, 0.6521, 0.3833], ["O", 0.7697, 0.9367, 0.0113], ["Be", 0.6943, 0.2603, 0.1084], ["O", 0.0123, 0.6465, 0.1448], ["O", 0.467, 0.4751, 0.9814], ["O", 0.1506, 0.137, 0.919], ["Be", 0.7798, 0.9135, 0.308], ["Be", 0.8433, 0.155, 0.1968], ["La", 0.0469, 0.8221, 0.7209], ["Be", 0.0195, 0.0298, 0.2275], ["Be", 0.4637, 0.4176, 0.5832], ["Be", 0.6941, 0.4592, 0.6806], ["O", 0.862, 0.5599, 0.9824], ["O", 0.3873, 0.893, 0.5595], ["O", 0.9455, 0.4273, 0.1728], ["La", 0.8324, 0.0768, 0.858], ["Be", 0.97, 0.386, 0.5713], ["O", 0.8386, 0.408, 0.6368], ["O", 0.2112, 0.3967, 0.3787], ["La", 0.26, 0.0566, 0.1627], ["O", 0.8506, 0.2475, 0.2973], ["O", 0.7764, 0.163, 0.6621], ["O", 0.1419, 0.6487, 0.8263], ["O", 0.3392, 0.2181, 0.288], ["Be", 0.2721, 0.212, 0.9404], ["La", 0.1759, 0.5194, 0.2097], ["O", 0.433, 0.8934, 0.0528], ["O", 0.4166, 0.3502, 0.474], ["O", 0.5739, 0.834, 0.7783], ["La", 0.675, 0.461, 0.9485], ["O", 0.392, 0.4501, 0.256], ["O", 0.1952, 0.9104, 0.8584], ["La", 0.4021, 0.9326, 0.8447], ["La", 0.7932, 0.7257, 0.5452], ["La", 0.4615, 0.6842, 0.0625], ["O", 0.4279, 0.6311, 0.4702], ["O", 0.627, 0.0601, 0.8519], ["O", 0.4508, 0.0948, 0.6838], ["O", 0.6021, 0.4405, 0.5711]]}, "structure_after_r2scan": {"lattice_angstrom": [[11.105, 0.134, 0.034], [0.134, 11.608, -0.081], [0.034, -0.081, 11.433]], "sites_fractional": [["O", 0.708, 0.3839, 0.1509], ["Be", 0.1784, 0.003, 0.4323], ["O", 0.2941, 0.9829, 0.3374], ["O", 0.9807, 0.4435, 0.4595], ["La", 0.4409, 0.3027, 0.124], ["Be", 0.1172, 0.0279, 0.8602], ["O", 0.6636, 0.3694, 0.7695], ["La", 0.1409, 0.2236, 0.7026], ["Be", 0.2814, 0.8644, 0.5708], ["O", 0.1896, 0.1281, 0.5199], ["O", 0.3024, 0.2815, 0.8258], ["La", 0.4763, 0.8211, 0.3702], ["La", 0.7413, 0.2873, 0.4815], ["La", 0.103, 0.7552, 0.0112], ["O", 0.9456, 0.7412, 0.8699], ["O", 0.8651, 0.0231, 0.2255], ["Be", 0.6329, 0.0881, 0.3169], ["Be", 0.3364, 0.3518, 0.3618], ["O", 0.0541, 0.0271, 0.366], ["O", 0.5699, 0.6712, 0.2457], ["O", 0.0765, 0.9173, 0.1578], ["O", 0.0779, 0.481, 0.9767], ["O", 0.0279, 0.0419, 0.7542], ["O", 0.8301, 0.8217, 0.2096], ["O", 0.1518, 0.8987, 0.5238], ["Be", 0.7954, 0.3036, 0.7348], ["La", 0.1825, 0.5521, 0.5405], ["O", 0.6166, 0.7885, 0.5184], ["O", 0.3685, 0.4882, 0.6671], ["O", 0.7691, 0.4613, 0.3505], ["O", 0.8445, 0.8974, 0.4325], ["O", 0.7235, 0.6024, 0.7307], ["O", 0.6232, 0.1215, 0.4488], ["La", 0.9404, 0.0347, 0.5488], ["La", 0.5149, 0.2236, 0.8136], ["La", 0.3939, 0.1278, 0.471], ["La", 0.2817, 0.4814, 0.8915], ["O", 0.0761, 0.4086, 0.6693], ["O", 0.9993, 0.6607, 0.6194], ["O", 0.2571, 0.6336, 0.0769], ["La", 0.497, 0.6672, 0.6557], ["O", 0.654, 0.6669, 0.003], ["Be", 0.8902, 0.5143, 0.3925], ["La", 0.0713, 0.2596, 0.3686], ["O", 0.2405, 0.3064, 0.0509], ["O", 0.6402, 0.9567, 0.2869], ["O", 0.826, 0.1892, 0.0739], ["O", 0.0433, 0.1505, 0.1806], ["La", 0.5444, 0.5144, 0.3653], ["Be", 0.9746, 0.5242, 0.0698], ["O", 0.3862, 0.6955, 0.8575], ["La", 0.6228, 0.9761, 0.6252], ["La", 0.0288, 0.793, 0.3287], ["Be", 0.8218, 0.3763, 0.2405], ["O", 0.9599, 0.238, 0.5459], ["O", 0.6146, 0.2443, 0.9953], ["La", 0.9579, 0.5388, 0.7992], ["La", 0.0149, 0.2898, 0.0213], ["O", 0.6101, 0.1721, 0.2126], ["Be", 0.2752, 0.7049, 0.7832], ["O", 0.165, 0.6512, 0.3626], ["O", 0.2801, 0.7741, 0.6703], ["La", 0.6018, 0.0234, 0.0691], ["La", 0.7806, 0.6334, 0.1812], ["O", 0.8301, 0.8928, 0.6836], ["O", 0.3833, 0.1263, 0.9901], ["O", 0.8942, 0.2898, 0.8385], ["La", 0.7399, 0.785, 0.8673], ["Be", 0.8544, 0.9239, 0.1288], ["O", 0.886, 0.6457, 0.3739], ["O", 0.8018, 0.9381, 0.0069], ["Be", 0.7001, 0.2526, 0.1087], ["O", 0.0065, 0.6426, 0.1448], ["O", 0.4633, 0.468, 0.9932], ["O", 0.1469, 0.1418, 0.9182], ["Be", 0.7822, 0.9188, 0.3069], ["Be", 0.877, 0.1571, 0.1978], ["La", 0.0589, 0.8222, 0.7171], ["Be", 0.0111, 0.0242, 0.2335], ["Be", 0.4572, 0.4253, 0.5821], ["Be", 0.6983, 0.4727, 0.6776], ["O", 0.8572, 0.5336, 0.9963], ["O", 0.4027, 0.9162, 0.5387], ["O", 0.9573, 0.4238, 0.1821], ["La", 0.8258, 0.0959, 0.8628], ["Be", 0.9624, 0.3813, 0.5799], ["O", 0.8303, 0.406, 0.6401], ["O", 0.21, 0.4032, 0.4008], ["La", 0.2461, 0.0603, 0.1589], ["O", 0.8519, 0.2494, 0.3014], ["O", 0.7579, 0.1717, 0.6769], ["O", 0.1611, 0.6426, 0.8116], ["O", 0.3179, 0.2224, 0.2938], ["Be", 0.2706, 0.2126, 0.9455], ["La", 0.177, 0.516, 0.2183], ["O", 0.4452, 0.8911, 0.0464], ["O", 0.4328, 0.3436, 0.4745], ["O", 0.5611, 0.8349, 0.7576], ["La", 0.6748, 0.4552, 0.9545], ["O", 0.3878, 0.4414, 0.2622], ["O", 0.1803, 0.9114, 0.8804], ["La", 0.4, 0.9303, 0.8483], ["La", 0.8063, 0.7191, 0.5484], ["La", 0.4572, 0.683, 0.0613], ["O", 0.4232, 0.6466, 0.4629], ["O", 0.6219, 0.0356, 0.8589], ["O", 0.4493, 0.0945, 0.6816], ["O", 0.5951, 0.4708, 0.5742]]}, "run_times": ["r²SCAN and HSE06 on the channel's crystal in our DFT code (8 atoms): 64 s on 16 vCPUs (AMD EPYC).", "melt, quench and vibrations of the glass with PET-MAD, 6 runs (108 atoms): 2,262 to 2,686 s each on 4 vCPUs (AMD EPYC).", "r²SCAN relaxation of the glass in our DFT code, 6 runs (108 atoms): 210 to 685 s each on 16 vCPUs (AMD EPYC, Intel Xeon).", "levels of the glass in our DFT code, once with HSE06 and twice with dielectric-dependent PBE0, 6 runs (108 atoms): 259 to 440 s each on 16 vCPUs (AMD EPYC, Intel Xeon).", "melt and quench of the insulator on the channel with PET-MAD, 10 runs (261 atoms): 634 to 1,539 s each on 16 vCPUs (AMD EPYC, Intel Xeon).", "r²SCAN relaxation of the stack in our DFT code, 10 runs (261 atoms): 400 to 1,445 s each on 16 vCPUs (AMD EPYC, Intel Xeon)."]}